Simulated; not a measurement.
{"formula": "RaLaFeO4", "space_group": "I4mm", "property": "magnetic ground state among collinear orders", "method": {"name": "r²SCAN+U (U = 2.5 eV on Fe)", "program": "dft", "known_error": "On oxides and halides with a U in our tests, it told rightly whether a magnet has a net moment or is an antiferromagnet in 158 of 184, missed measured ordered moments by 0.3 μB on average, and gave an order to 10 of 11 that really have none."}, "notes": ["The moments are spins alone, and a site's is that within a sphere whose radius is about 0.4 of its atom's shortest bond.", "A label such as O2 counts that element's sites, in the structure's order.", "The values with spin–orbit coupling rest on a further run, with no atom moved and the spins started along c. All the others leave it out.", "Nearly all the compounds of Ra from which the hull is built are copies of like elements' compounds, so a missing competing phase is likelier than usual.", "In our tests on oxides, the gap in r²SCAN with a U missed measured ones by 0.5 eV on average, and was about as often too wide as too narrow."], "caution": "Some of these results are doubtful; see the notes after them.", "structure": {"cell": {"a": 3.935, "c": 14.015}, "sites": [["Ra", "2a", 0, 0, 0], ["La", "2a", 0, 0, 0.2852], ["Fe", "2a", 0, 0, 0.6674], ["O", "2a", 0, 0, 0.4442], ["O", "2a", 0, 0, 0.8047], ["O", "4b", 0, 0.5, 0.1583]], "relaxed_in": "r²SCAN+U (U = 2.5 eV on Fe)", "starting_structure": "a guess, made by putting other elements into another crystal's structure, with its cell estimated from like compounds, by learned potentials and a fit to DFT's volumes"}, "values": {"magnetic_order": "antiferromagnetic", "kind_of_order_is_decided_in_this_method": true, "net_moment_μB_per_formula_unit": 0.0, "site_moments_μB": {"Fe": [3.78, -3.78], "O2": [0.18, -0.18]}, "with_spin_orbit": {"sizes_of_spin_moments_μB": {"Fe": 3.78, "O": {"from": 0.0, "to": 0.18}}}, "without_it_on_the_same_k_points": {"sizes_of_spin_moments_μB": {"Fe": 3.78, "O": {"from": 0.0, "to": 0.18}}}, "list_of_orders": [{"order": "the ground state's order (spins opposed in all of the Fe–Fe pairs at 3.95 Å and half at 7.52 Å)", "energy_meV_per_magnetic_atom": -191}, {"order": "spins opposed in half of the Fe–Fe pairs at 3.95 Å and half at 7.52 Å", "energy_meV_per_magnetic_atom": -106}, {"order": "spins opposed in none of the Fe–Fe pairs at 3.95 Å and all at 7.52 Å", "energy_meV_per_magnetic_atom": -0.6}, {"order": "parallel spins", "energy_meV_per_magnetic_atom": 0}]}, "ground_state": {"method": "r²SCAN+U", "program": "dft", "energy_above_hull_meV_per_atom": 46}, "notes_on_the_results": {"notes": ["By their coarse meshes of k-points, the list's energies can be several meV off.", "Spins are opposed in all of the Fe–Fe pairs at 3.93 Å and in none at 5.56 Å. The spins form alternating (110) layers, 2.8 Å apart. The pairs that O bridges at over 140° are Fe–O–Fe at 3.93 Å (173°), all opposed.", "This is the lowest state found from five collinear starts. The list's distances and energies, per Fe, are from rougher runs with fewer k-points, on the structure relaxed from parallel spins. With the two compared states relaxed and with the full k-points, this state lies 194 meV per Fe below parallel spins. The list leaves out the state without moments, which lies at +2444."]}}